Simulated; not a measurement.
{"formula": "Na2HfSe3", "space_group": "C2/m", "property": "orbital make-up of the electronic states", "method": {"name": "r²SCAN, with Löwdin's projections of the states", "program": "our DFT code", "known_error": "In our tests on 61 crystals, our DFT code and VASP agreed within 0.05 eV on a centre and 1 point on a share nine times in ten, but another choice of orbitals often changes a share by 10 to 60% of itself, and typically moves a centre by 0.1 eV, or by 0.3 for an early metal's d and 0.7 for a metal's p."}, "notes": ["Our DFT code projects the states on free atoms' orbitals, made orthogonal by Löwdin's method, and our own script averages over energy, so counts and shares are approximate.", "A shell's centre is the mean energy of the middle 80% of its filled states, over all its element's atoms, and its marks are the means around their 10% and 90% points. Its count includes its share of the bonds, so a formally empty shell has one too.", "Energies are from the valence-band top, and states are counted down to −17 eV. A shell may have gaps between its marks, so its centre is a mean and needn't be a level. Weight in a distant band can pull a mark far out, and the centre too.", "The shares of the highest filled and the lowest empty state are means over any states that are degenerate with them. Those within 0.3 eV can differ, since a flatter band nearby can outweigh that state.", "The rest of the states lies in shells that aren't named, such as most elements' outer s, or in no orbital, as between the atoms. Most metals' empty p shells aren't projected on, so their neighbours' counts and shares take in part of that weight.", "These states are calculated without spin–orbit coupling, which would split Hf 5d and Se 4p.", "The remaining notes are on the crystal's structure and ground state.", "The gap in r²SCAN is typically 20 to 30% too narrow, by our tests.", "With spin–orbit coupling a gap in r²SCAN is usually too narrow, so it needn't be nearer the real one than the gap without."], "values": {"filled_shells": {"Hf 5d": {"electrons_per_atom": 2.6, "centre_eV": null, "lower_mark_eV": null, "upper_mark_eV": -1.3}, "Se 4p": {"electrons_per_atom": 4.9, "centre_eV": -1.94, "lower_mark_eV": -3.5, "upper_mark_eV": -0.6}}, "shares_within_0.3_eV_of_the_valence_band_top_percent": {"Se 4p": 96, "Hf 5d": 2, "the rest": 2}, "shares_within_0.3_eV_of_the_conduction_band_bottom_percent": {"Hf 5d": 74, "Se 4p": 13, "the rest": 13}, "shares_of_the_highest_filled_state_percent": {"Se 4p": 98, "Hf 5d": 1, "the rest": 1}, "shares_of_the_lowest_empty_state_percent": {"Hf 5d": 72, "Se 4p": 9, "the rest": 19}}, "structure": {"cell": {"a": 6.916, "b": 11.997, "c": 7.242, "beta": 108.82}, "sites": [["Na", "2a", 0, 0, 0], ["Na", "2d", 0, 0.5, 0.5], ["Na", "4g", 0, 0.343, 0], ["Hf", "4h", 0, 0.1686, 0.5], ["Se", "4i", 0.2134, 0, 0.7215], ["Se", "8j", 0.2437, 0.1809, 0.2765]], "relaxed_in": "r²SCAN", "starting_structure": "a calculated one, made by putting other elements into a structure from the Materials Project or the Crystallography Open Database and relaxing it with the learned potential PET-OMat"}, "ground_state": {"method": "r²SCAN", "program": "our DFT code", "energy_above_hull_meV_per_atom": 0, "magnetic_order": "none"}, "notes_on_the_results": {"notes": ["Part of Hf 5d lies far down, among the s bands, which pull its lower mark down to −10.1 eV, and can pull its centre too, which comes out at −3.09 eV, so neither is given as a value."]}, "run_times": {"this_property": ["Our DFT code, r²SCAN single point with density of states (12 atoms, 100 k-points, 800-point k-mesh for the density of states): 29 s on 16 vCPUs (AMD EPYC)."]}}